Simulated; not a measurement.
{"formula": "C12H18Cd3N12O2S4", "space_group": "P-1", "property": "spin–orbit splittings at the band edges", "method": {"name": "r²SCAN with spin–orbit coupling", "program": "dft", "known_error": "In our tests on 11 semiconductors with no atom heavier than tellurium, r²SCAN's split-off energies were typically 5% under the measured ones (in Carrier and Wei, arXiv:cond-mat/0403409), while its gaps are usually too narrow, and its spin splittings have had only one test against measurement (Sakano et al., arXiv:1205.3005)."}, "notes": ["The bands, and so the gap, were made self-consistent with spin–orbit coupling, with no atom moved.", "The crystal has an inversion, which with time reversal keeps every level twofold, so no band's spins are split.", "The remaining notes are on the crystal's structure and ground state.", "The gap in r²SCAN+rVV10 is typically 20 to 30% too narrow, by our tests."], "values": {"r²SCAN_gap_without_the_coupling_eV": 3.85, "r²SCAN_gap_with_the_coupling_eV": 3.85, "valence_top_at": "Γ", "conduction_bottom_at": "Γ", "valence_spin_splitting_meV": 0, "valence_spin_splitting_coefficient_α_eV_Å": 0, "conduction_spin_splitting_meV": 0, "conduction_spin_splitting_coefficient_α_eV_Å": 0}, "structure": {"cell": {"a": 6.778, "b": 9.329, "c": 9.623, "alpha": 88.89, "beta": 109.6, "gamma": 94.99}, "sites": [["Cd", "1a", 0, 0, 0], ["Cd", "2i", 0.494, 0.1872, 0.987], ["C", "2i", 0.044, 0.7661, 0.5896], ["C", "2i", 0.0563, 0.1523, 0.674], ["C", "2i", 0.1141, 0.5657, 0.8706], ["C", "2i", 0.181, 0.3448, 0.1476], ["C", "2i", 0.212, 0.5819, 0.2797], ["C", "2i", 0.2582, 0.9246, 0.4698], ["O", "2i", 0.3477, 0.9936, 0.0724], ["N", "2i", 0.0227, 0.2526, 0.0699], ["N", "2i", 0.0371, 0.93, 0.2476], ["N", "2i", 0.0803, 0.8446, 0.4682], ["N", "2i", 0.0967, 0.4604, 0.1872], ["N", "2i", 0.1626, 0.6895, 0.9409], ["N", "2i", 0.2365, 0.9775, 0.3395], ["H", "2i", 0.1543, 0.812, 0.6921], ["H", "2i", 0.1162, 0.2238, 0.4133], ["H", "2i", 0.158, 0.6819, 0.2263], ["H", "2i", 0.0683, 0.6526, 0.5824], ["H", "2i", 0.2237, 0.4941, 0.8571], ["H", "2i", 0.1906, 0.5742, 0.3872], ["H", "2i", 0.3777, 0.5773, 0.2952], ["H", "2i", 0.377, 1.0008, 0.1782], ["H", "2i", 0.3968, 0.9394, 0.567], ["S", "2i", 0.2941, 0.2529, 0.7242], ["S", "2i", 0.4469, 0.3356, 0.1971]], "relaxed_in": "r²SCAN+rVV10", "starting_structure": "a measured one from the Crystallography Open Database"}, "ground_state": {"method": "r²SCAN+rVV10", "program": "dft", "energy_above_hull_meV_per_atom": 223, "magnetic_order": "none"}, "notes_on_the_results": {"notes": ["Without the coupling, neither edge is a threefold level that lies clear of the other bands, so no split-off energy is given.", "The remaining notes are on the crystal's structure and ground state.", "Its volume ends 5% smaller than in the measured structure from which it began. The calculation leaves out thermal and zero-point expansion."]}, "run_times": {"this_property": ["r²SCAN single point, 2 runs (51 atoms): 17 s (24 k-points) and 31 s (80 k-points) on 16 vCPUs (AMD EPYC).", "r²SCAN single point with band energies, 2 runs (51 atoms, 24 k-points): 14 s (bands at 7 k-points) and 25 s (bands at 76 k-points) on 16 vCPUs (AMD EPYC).", "r²SCAN+SOC single point with band energies (51 atoms, 24 k-points, with a search for the band edges over many further k-points): 44 s on 16 vCPUs (AMD EPYC).", "Together these used 35 vCPU-minutes."]}}